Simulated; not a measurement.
{"formula": "KTlCoCl4", "space_group": "P2_1/m", "property": "refractive index and optical absorption", "method": {"name": "r²SCAN+U+rVV10 by independent particles, moved to HSE06's gap, without excitons, local fields, phonons or spin–orbit coupling", "program": "dft", "known_error": "We have no test on magnets, and in our tests on 54 other crystals with direct gaps over 1.2 eV, it missed the refractive index measured below the gap by 3% on average."}, "notes": ["In a magnet one shift for all transitions is crude, and those within an ion's own shell, which colour many such crystals, are missing. If p, d or f levels of Tl form a band edge, spin–orbit coupling mixes them, which can brighten a weak or forbidden transition, though not one that parity forbids, and can shrink the spread between polarisations.", "The onsets share the error of HSE06's gap. In our tests on 44 magnetic insulators of 3d metals, HSE06 missed the measured gap, mostly an edge of absorption, by 0.7 eV on average, and was usually too wide.", "The remaining notes are on the crystal's structure and ground state.", "In our tests on five chlorides and bromides, the gap in r²SCAN with a U was up to 1.5 eV too narrow.", "r²SCAN+U+rVV10 can choose the wrong magnetic order, or give one to a crystal that really has none."], "structure": {"cell": {"a": 6.647, "b": 6.922, "c": 8.994, "beta": 110.65}, "sites": [["K", "2e", 0.1918, 0.25, 0.4139], ["Tl", "2e", 0.3188, 0.25, 0.969], ["Co", "2e", 0.7115, 0.25, 0.7827], ["Cl", "2e", 0.8835, 0.25, 0.0527], ["Cl", "2e", 0.9376, 0.25, 0.6447], ["Cl", "4f", 0.5133, 0.494, 0.2877]], "relaxed_in": "r²SCAN+U+rVV10 (U = 2.3 eV on Co)", "starting_structure": "a calculated one from the Alexandria database"}, "values": {"refractive_index_at_long_wavelengths": 1.79, "electronic_permittivity": 3.22, "refractive_index_at_589_nm": 1.83, "refractive_index_at_589_nm_by_polarisation": {"along b": 1.81, "at 40° from a": 1.84, "at 19° from c": 1.85}, "birefringence_at_long_wavelengths": 0.036, "birefringence_at_589_nm": 0.038, "abbe_number": 30, "onset_of_direct_absorption_at_1_per_μm_eV": 4.33, "onset_above_band_gap_eV": 0.06, "onset_of_direct_absorption_at_10_per_μm_eV": 5.43, "direct_absorption_at_589_nm_per_μm": 0, "efficiency_of_an_ideal_solar_cell_0.5_μm_thick_by_direct_absorption_percent": 0.0}, "ground_state": {"method": "r²SCAN+U+rVV10", "program": "dft", "energy_above_hull_meV_per_atom": 16, "magnetic_order": "antiferromagnetic"}, "notes_on_the_results": {"notes": ["Every transition is moved up by 0.92 eV, which makes the least direct gap 4.29 eV, as in HSE06. The band gap in HSE06 is 4.27 eV, and without phonons nothing is absorbed between the two.", "The transition across r²SCAN+U+rVV10's least direct gap is forbidden or nearly so: its Kane energy 2|p|²/m is under 0.01 eV. The first transition at that point whose mean Kane energy is 1 eV or more lies 1.43 eV higher.", "Some polarisation reaches 1 per μm at 4.31 eV, and at 4.42 eV all of them do, a spread of 0.12 eV. The first polarisation lies at 23° from a and the last at 27° from c, 84° apart.", "Up to 11 eV, the mean ε₂, smoothed by 0.1 eV, has peaks of 4.2 at 7.2 eV and 4.1 at 8.0 eV."]}, "run_times": {"this_property": ["HSE06 single point with band energies (28 atoms, 9 k-points, bands at 7 k-points, spin-polarised): 58 s on 32 vCPUs (Intel Xeon).", "r²SCAN+U+rVV10 single point with independent-particle optics (28 atoms, 48 k-points, 24-point k-mesh for the optics, 292 bands, k·p interpolation between the k-points, spin-polarised): 3.2 min on 16 vCPUs (Intel Xeon).", "r²SCAN+U+rVV10 single point with independent-particle optics (28 atoms, 48 k-points, 1 k-point for the optics, 79 empty bands, spin-polarised): 2.7 min on 16 vCPUs (Intel Xeon).", "Together these used 2.1 vCPU-hours."]}}